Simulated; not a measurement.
{"formula": "FeGaAl", "space_group": "I4mm", "property": "relaxed structure and formation energy", "method": {"name": "r²SCAN", "program": "dft", "known_error": "On magnetic metals in our tests, it missed measured formation enthalpies by 0.08 eV per atom and volumes by 2% on average. Its competing phases and elements may have used any of our builds. Put on one zero, their energies agreed within 0.13 meV per atom in nine of ten, but about one magnetic run in fifty ended in another state."}, "notes": ["A learned potential took the relaxation's first steps, and DFT finished it. No distortion of lower symmetry was looked for, except any that an order of spins or orbitals brings, so the crystal may be unstable against one.", "The hull is built from a list of measured and predicted phases of these elements, in the same method. Most of those were relaxed by a learned potential and then loosely by DFT, which in a few left the potential's cell as it was.", "In our tests the cohesive energies of 22 transition metals missed by 0.4 eV per atom on average, and a compound carries its elements' errors in proportion.", "The states at the Fermi level are averaged over about 0.1 eV.", "The formation energy is relative to ferromagnetic bcc Fe, α-Ga and fcc Al.", "Our list of phases has no other structure of this formula, so none was compared.", "r²SCAN puts the magnetic metals Cr, Fe and Co too low in energy beside many of their compounds, so one that has been made can seem unstable, most of all where that element is among its competing phases. In our tests, the formation energies of CoSb, Co₂P, Zr₂Co, HfCo₂, FeGe, FeSi and Cr₃Si lay about 0.1 to 0.2 eV per atom above measured ones, but those of Pt's alloys with Cr or Fe (CrPt₃, FePt, FePt₃ and Fe₃Pt) lay about as far below.", "r²SCAN can give a metal moments that are too large, or that the real one lacks, and can choose the wrong order."], "caution": "Some of these results are doubtful; see the notes after them.", "values": {"formation_energy_eV_per_atom": -0.117, "energy_above_hull_meV_per_atom": 68, "cohesive_energy_eV_per_atom": 3.82, "band_gap_eV": 0.0, "states_at_fermi_level_per_eV_per_atom": 0.03, "unenhanced_sommerfeld_coefficient_mJ_per_K2_per_mol_of_atoms": 0.08, "density_g_per_cm3": 6.53, "volume_Å3_per_atom": 12.93, "magnetic_order": "antiferromagnetic", "kind_of_order_is_decided_in_this_method": true, "net_moment_μB_per_formula_unit": 0.0, "dimensions_of_bonding": 3, "is_polar": true, "nearest_neighbours_Å": {"Fe–Al": 2.53, "Fe–Ga": 2.53}, "neighbours": {"Fe": "5 Al (4 at 2.53 and 1 at 2.82 Å) and 5 Ga (4 at 2.53 and 1 at 2.82 Å)", "Ga": "5 Fe (4 at 2.53 and 1 at 2.82 Å) and 5 Al (1 at 2.60 and 4 at 2.65 Å)", "Al": "5 Fe (4 at 2.53 and 1 at 2.82 Å) and 5 Ga (1 at 2.60 and 4 at 2.65 Å)"}, "shortest_distances_of_other_pairs_Å": {"Fe–Fe": 3.07, "Ga–Ga": 3.07, "Al–Al": 3.07}, "lowest_mixture_of_other_formulas": [{"formula": "FeGa3", "space_group": "P4_2/mnm", "share_of_atoms": 0.444, "formation_energy_eV_per_atom": -0.103, "structure_is_from": "the Materials Project"}, {"formula": "Fe3Al4", "space_group": "C2/m", "share_of_atoms": 0.389, "formation_energy_eV_per_atom": -0.251, "structure_is_by_analogy": true}, {"formula": "FeAl2", "space_group": "I4/mmm", "share_of_atoms": 0.167, "formation_energy_eV_per_atom": -0.251, "structure_is_by_analogy": true}], "energy_above_that_mixture_meV_per_atom": 68}, "structure": {"cell": {"a": 3.069, "c": 8.237}, "sites": [["Fe", "2a", 0, 0, 0], ["Ga", "2a", 0, 0, 0.3421], ["Al", "2a", 0, 0, 0.6576]], "relaxed_in": "r²SCAN", "before_relaxation": {"source": "a calculated one from the Alexandria database", "space_group": "I4mm", "cell": {"a": 3.05, "c": 8.332}, "sites": [["Fe", "2a", 0, 0, 0], ["Ga", "2a", 0, 0, 0.3408], ["Al", "2a", 0, 0, 0.6539]]}}, "notes_on_the_results": {"notes": ["In its magnetic order, a distortion strains the crystal by up to 0.3%, which is averaged out in the structure that is given.", "It has no gap, as the valence and conduction bands overlap, by at least 0.44 eV."]}, "run_times": {"relaxation_and_ground_state": ["The learned potential PET-OMat, first guess at the structure, which DFT may not use (3 atoms): 11 s on 4 vCPUs (AMD EPYC).", "r²SCAN single point, 16 runs: from 6 s (3 atoms, 1,125 k-points, light settings) to 22 s (6 atoms, 1,152 k-points, spin-polarised) on 4 vCPUs (AMD EPYC), summing to 2.8 min.", "r²SCAN single point, 3 runs (spin-polarised, light settings): from 8 s (6 atoms, 576 k-points) to 13 s (12 atoms, 500 k-points) on 16 vCPUs (AMD EPYC), summing to 32 s.", "r²SCAN relaxation, 2 runs (3 atoms, 7 steps): 13 s (864 k-points) and 15 s (972 k-points, spin-polarised) on 4 vCPUs (AMD EPYC).", "r²SCAN relaxation, 5 runs: from 11 s (6 atoms, 432 k-points, spin-polarised, 7 steps) to 32 s (12 atoms, 288 k-points, spin-polarised, 9 steps) on 16 vCPUs (AMD EPYC), summing to 98 s.", "r²SCAN single point with band energies, 5 runs (6 atoms, 1,152 k-points, spin-polarised): from 11 s (bands at 19 k-points) to 22 s (bands at 754 k-points) on 16 vCPUs (AMD EPYC), summing to 82 s.", "Together these used 70 vCPU-minutes."]}}